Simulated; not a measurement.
{"formula": "C19H17Cl2PPd", "space_group": "P-1", "property": "Bader charges", "method": {"name": "r²SCAN+rVV10, with Bader's analysis of the density", "program": "our DFT code", "known_error": "In our tests on over 100 crystals, our DFT code's and VASP's mean charges of an element differed by 0.01 e in the median, and by about 0.3 e at most, in perchlorates, where our DFT code's match a calculation with all the electrons."}, "notes": ["Sites are numbered by element in the order of the structure's list, and are given only where an element's atoms differ by 0.05 e or more.", "A Bader charge is not an oxidation state: in a salt it's usually smaller, and in an alloy it also counts how the atoms share the space.", "Our own script averages the atoms' charges, and gives any maximum of the density on a bond between two like atoms of a non-metal or metalloid to those atoms.", "The remaining notes are on the crystal's structure and ground state.", "In a crystal of molecules, the gap in r²SCAN+rVV10 was typically 35 to 45% narrower than by G₀W₀ in our tests."], "structure": {"cell": {"a": 9.208, "b": 10.127, "c": 10.625, "alpha": 100.09, "beta": 97.29, "gamma": 112.95}, "sites": [["Pd", "2i", 0.1627, 0.1749, 0.0513], ["C", "2i", 0.0266, 0.5897, 0.1533], ["C", "2i", 0.072, 0.4784, 0.1736], ["C", "2i", 0.0935, 0.3347, 0.5583], ["C", "2i", 0.1176, 0.2194, 0.5969], ["C", "2i", 0.1441, 0.7329, 0.1706], ["C", "2i", 0.1435, 0.3777, 0.4482], ["C", "2i", 0.1906, 0.1455, 0.5236], ["C", "2i", 0.2186, 0.3053, 0.3753], ["C", "2i", 0.2356, 0.5098, 0.2126], ["C", "2i", 0.2395, 0.1867, 0.4128], ["C", "2i", 0.3066, 0.7647, 0.2093], ["C", "2i", 0.3094, 0.8979, 0.7219], ["C", "2i", 0.3334, 0.8266, 0.6074], ["C", "2i", 0.3531, 0.6538, 0.2307], ["C", "2i", 0.3442, 0.8616, 0.839], ["C", "2i", 0.3925, 0.7199, 0.6105], ["C", "2i", 0.4038, 0.7551, 0.8421], ["C", "2i", 0.4292, 0.6836, 0.7277], ["C", "2i", 0.4937, 0.5687, 0.7314], ["P", "2i", 0.2849, 0.3574, 0.2308], ["H", "2i", 0.0196, 0.6338, 0.8421], ["H", "2i", 0.0365, 0.3925, 0.6147], ["H", "2i", 0.1, 0.4348, 0.8778], ["H", "2i", 0.1084, 0.8194, 0.153], ["H", "2i", 0.0796, 0.1866, 0.6833], ["H", "2i", 0.1247, 0.4683, 0.4198], ["H", "2i", 0.2061, 0.053, 0.5511], ["H", "2i", 0.2629, 0.9809, 0.7214], ["H", "2i", 0.2916, 0.1256, 0.3543], ["H", "2i", 0.3053, 0.8528, 0.5151], ["H", "2i", 0.324, 0.9163, 0.928], ["H", "2i", 0.3984, 0.876, 0.222], ["H", "2i", 0.4105, 0.6643, 0.5209], ["H", "2i", 0.4309, 0.7267, 0.9333], ["H", "2i", 0.4804, 0.6804, 0.2591], ["H", "2i", 0.4509, 0.4862, 0.6375], ["H", "2i", 0.455, 0.5121, 0.808], ["Cl", "2i", 0.0217, 0.9826, 0.8512], ["Cl", "2i", 0.3269, 0.3211, 0.9395]], "relaxed_in": "r²SCAN+rVV10", "starting_structure": "a measured one from the Crystallography Open Database"}, "values": {"mean_charges_e": {"Pd": 0.42, "C": -0.13, "P": 2.02, "H": 0.07, "Cl": -0.5}, "charges_of_unlike_sites_e": {"C1": -0.03, "C2": -0.04, "C3": -0.03, "C4": -0.03, "C5": -0.05, "C6": -0.03, "C7": -0.03, "C8": -0.68, "C9": -0.69, "C10": -0.03, "C11": -0.04, "C12": -0.04, "C13": -0.05, "C14": -0.03, "C15": -0.04, "C16": -0.05, "C17": -0.05, "C18": -0.02, "C19": -0.6, "H1": 0.07, "H2": 0.06, "H3": 0.09, "H4": 0.07, "H5": 0.08, "H6": 0.06, "H7": 0.05, "H8": 0.06, "H9": 0.06, "H10": 0.04, "H11": 0.06, "H12": 0.07, "H13": 0.03, "H14": 0.08, "H15": 0.07, "H16": 0.06, "H17": 0.11}, "mean_basin_volumes_Å3": {"Pd": 21.7, "C": 11.7, "P": 9.1, "H": 6.8, "Cl": 29.2}}, "ground_state": {"method": "r²SCAN+rVV10", "program": "our DFT code", "energy_above_hull_meV_per_atom": 140, "magnetic_order": "none"}, "notes_on_the_results": {"notes": ["The basins leave out 3% of the cell, where the density is under 0.001 electrons per bohr³."]}, "run_times": {"this_property": ["Our DFT code, r²SCAN+rVV10 single point with Bader charges (80 atoms, 48 k-points): 52 s on 16 vCPUs (AMD EPYC)."]}}